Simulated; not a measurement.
{"material": "amorphous Si₂₅Ge₁₈Sb₈Se₄₉", "family": "infrared chalcogenide glasses", "design": {"base": "Se", "second": "Si", "second_percent": 25, "third": "Sb", "third_percent": 8, "fourth": "Ge", "fourth_percent": 18}, "nominal_atomic_percent": {"Ge": 18.0, "Sb": 8.0, "Se": 49.0, "Si": 25.0}, "method": "One cell of this glass, which learned potentials quenched from the melt and DFT then relaxed. One cell's values scatter about the glass's. The melts were cooled under a load, which was chosen to bring six trial glasses near their measured densities. So fast a quench leaves more disorder than a real glass has, and the composition may really crystallise or unmix. VASP then calculated the cells in r²SCAN+rVV10 at one k-point, without spin. A cell counts as relaxed if no force is over 0.15 eV/Å. A learned potential proposes how the ions follow a strain or a field, and directions in which it slides are pinned. That can leave one cell's modulus a fifth too high. The moduli are Voigt's averages, an upper bound. Neighbours are counted within 0.4 Å of the sum of their covalent radii but not across four-membered rings, and their means are over the atoms. The mean bond length averages each kind of bond's median. The formation energy is from the elements' crystals and molecules, whose runs had their own cutoff and k-meshes, with no correction. The electrons' responses are plain r²SCAN's. The spectrum is of independent electrons on a finer mesh, with the empty bands raised by HSE06's shift. Tauc's line is fitted where α is 100,000 to 400,000 per cm. The index is at 1550 nm, from that spectrum alone. The index leaves out the defects' absorption, below the Tauc gap or under 0.25 eV in r²SCAN. A nearly gapless cell's index can be a fifth from the others'.", "check_against_measurements": {"summary": "Against measurements on chalcogenide films and glasses, this method's mean error, and its root-mean-square error in a change, were: density 3% low and 4% (32 cases, and 1 with no value); Young's modulus 14% low and 20% (32 cases); index 7% high and 11% (18 cases); dielectric constant κ 4% high and 24% (8 cases, and 2 with no value); Tauc gap 22% low and 29% (27 cases). Over amorphous materials of all sorts, they were 1% high and 2% for 50 bond lengths, and 1% high and 13% for 53 coordination numbers. Between like materials the Tauc gap did no better than predicting no change. There were too few cases to judge dielectric constant κ. No formation energy or thermal conductivity was compared.", "properties": {"density": {"bar": "met", "least_change_taken_as_resolved": "10%"}, "Young's modulus": {"bar": "missed, with an error in a change of 20%, against a bar of 13% and 44% for predicting no change", "least_change_taken_as_resolved": "22%"}, "refractive index": {"bar": "missed, with an error in a change of 11%, against a bar of 3.5% and 22% for predicting no change", "least_change_taken_as_resolved": "13%"}, "mean bond length": {"bar": "missed, with an error in a change of 2.7% among films, against a bar of 2% and 22% for predicting no change", "least_change_taken_as_resolved": "4%"}, "mean coordination number": {"bar": "missed, with an error in a change of 13% (15% among films), against a bar of 10% and 69% for predicting no change", "least_change_taken_as_resolved": "17%"}}, "failed": {"Tauc gap, between like materials": "an error in a change of 29%, against a bar of 9% and 24% for predicting no change"}}, "atoms_in_the_cell": {"Ge": 18, "Sb": 8, "Se": 49, "Si": 25}, "density_g_per_cm3": 3.994, "youngs_modulus_gpa": 26.93, "mean_coordination": 2.9, "mean_bond_length_angstrom": 2.405, "formation_energy_ev_per_atom": -0.205, "static_dielectric_constant": 11.169, "refractive_index": 2.858, "tauc_gap_ev": 1.161, "bulk_modulus_gpa": 19.801, "shear_modulus_gpa": 10.575, "electronic_dielectric_constant": 7.9, "hse06_gap_between_levels_at_gamma_ev": 0.974, "failures": [], "structure_from_the_learned_potential": {"cubic_cell_side_angstrom": 14.139, "positions_angstrom": {"Ge": [[1.319, 13.636, 10.313], [11.639, 6.889, 8.523], [2.624, 8.829, 9.352], [13.592, 9.441, 0.767], [13.072, 9.799, 10.467], [1.966, 7.034, 10.988], [2.417, 2.791, 5.174], [2.937, 2.914, 2.333], [9.016, 13.985, 8.397], [1.601, 10.824, 0.871], [6.242, 2.316, 9.663], [7.363, 5.679, 5.164], [3.972, 4.701, 12.008], [13.107, 7.419, 13.543], [11.282, 12.842, 8.669], [1.165, 12.995, 8.011], [6.985, 14.123, 6.892], [8.294, 8.181, 8.221]], "Sb": [[6.641, 4.202, 11.599], [10.781, 10.519, 6.825], [3.318, 6.964, 13.221], [0.594, 10.399, 8.392], [10.551, 9.204, 9.329], [7.565, 12.627, 4.734], [5.904, 4.415, 7.046], [5.996, 2.032, 5.523]], "Se": [[0.331, 5.596, 0.103], [2.561, 4.895, 10.054], [6.756, 7.367, 9.845], [10.036, 1.858, 6.069], [3.928, 8.039, 7.522], [1.48, 13.836, 13.928], [5.386, 3.409, 2.716], [8.883, 10.185, 12.338], [3.318, 9.274, 1.656], [7.488, 0.651, 1.144], [10.326, 0.381, 12.596], [1.979, 10.296, 12.56], [4.68, 10.377, 4.922], [4.327, 10.27, 10.259], [5.101, 13.034, 8.037], [10.749, 0.313, 2.646], [6.319, 8.259, 13.693], [1.722, 8.034, 4.718], [3.364, 2.928, 13.685], [2.842, 1.969, 7.497], [12.62, 5.724, 10.334], [14.075, 2.573, 12.104], [3.67, 5.011, 5.801], [8.893, 2.102, 9.502], [11.029, 4.146, 14.005], [7.924, 12.865, 10.281], [7.089, 10.149, 7.627], [5.935, 7.02, 3.782], [13.121, 13.972, 5.315], [12.489, 8.936, 2.866], [8.662, 4.396, 3.603], [13.249, 2.039, 8.575], [9.545, 6.622, 11.829], [0.205, 3.717, 5.674], [11.959, 11.02, 14.032], [10.181, 5.283, 7.503], [13.429, 7.195, 6.996], [9.611, 7.566, 1.06], [4.351, 12.965, 1.984], [5.805, 12.201, 13.017], [2.538, 5.391, 2.516], [10.054, 8.388, 5.051], [3.273, 13.851, 4.793], [3.157, 0.904, 10.806], [13.843, 2.464, 1.854], [1.103, 11.383, 3.938], [12.198, 5.254, 3.259], [7.617, 11.009, 1.684], [6.573, 1.566, 12.172]], "Si": [[13.736, 7.538, 11.236], [7.068, 10.436, 13.665], [4.487, 5.267, 3.599], [13.121, 14.106, 7.602], [1.933, 1.55, 12.598], [12.866, 11.7, 12.054], [5.006, 12.496, 4.123], [8.514, 0.653, 11.275], [14.088, 9.461, 4.383], [3.236, 13.915, 7.055], [6.38, 12.799, 1.018], [8.352, 2.362, 4.553], [9.048, 6.909, 6.341], [5.516, 9.014, 8.812], [13.03, 3.214, 3.897], [8.575, 8.11, 13.241], [8.517, 0.461, 3.201], [10.899, 6.403, 13.69], [0.981, 12.314, 12.242], [12.849, 4.425, 1.238], [11.766, 13.546, 10.993], [11.622, 1.375, 4.488], [13.165, 9.416, 6.537], [2.795, 9.811, 3.778], [13.543, 0.943, 10.586]]}}, "structure_relaxed_by_dft": {"cubic_cell_side_angstrom": 14.177, "positions_angstrom": {"Ge": [[1.264, 13.669, 10.286], [11.717, 6.926, 8.403], [2.727, 8.679, 9.34], [13.685, 9.288, 0.763], [13.677, 9.838, 10.773], [2.021, 6.845, 10.998], [2.362, 2.876, 5.229], [2.89, 2.894, 2.47], [8.973, 13.963, 8.386], [1.605, 10.692, 0.91], [6.245, 2.262, 9.692], [7.238, 5.852, 5.319], [3.962, 4.587, 11.997], [13.144, 7.28, 13.528], [11.276, 12.84, 8.672], [1.095, 13.01, 7.972], [6.885, 0.052, 6.954], [8.432, 8.358, 8.34]], "Sb": [[6.623, 4.138, 11.626], [10.834, 10.53, 6.745], [3.552, 6.945, 13.037], [0.735, 10.384, 8.35], [10.731, 9.234, 9.29], [7.534, 12.796, 4.771], [5.793, 4.563, 7.208], [5.936, 2.164, 5.668]], "Se": [[0.31, 5.462, 0.122], [2.494, 4.668, 10.072], [6.911, 7.479, 9.94], [9.984, 1.921, 6.129], [4.16, 7.99, 7.541], [1.617, 13.74, 13.921], [5.33, 3.474, 2.844], [9.14, 10.283, 12.373], [3.466, 9.19, 1.596], [7.366, 0.897, 1.24], [10.264, 0.311, 12.644], [1.639, 10.14, 12.254], [4.664, 10.492, 4.977], [4.33, 10.225, 10.311], [5.002, 13.057, 8.04], [10.638, 0.436, 2.676], [6.516, 8.508, 13.774], [1.834, 8.124, 4.744], [3.329, 2.882, 13.737], [2.785, 1.992, 7.524], [12.712, 5.682, 10.178], [14.096, 2.461, 12.198], [3.542, 5.066, 5.921], [8.899, 2.055, 9.525], [11.021, 4.066, 14.022], [7.918, 12.83, 10.286], [7.168, 10.287, 7.712], [5.785, 7.12, 3.89], [13.039, 14.011, 5.324], [12.573, 8.86, 2.882], [8.594, 4.57, 3.776], [13.187, 2.036, 8.643], [9.601, 6.678, 11.833], [0.104, 3.667, 5.749], [12.127, 11.07, 0.02], [10.194, 5.365, 7.401], [13.463, 7.247, 6.817], [9.746, 7.543, 1.037], [4.421, 12.915, 1.949], [5.991, 12.334, 13.059], [2.443, 5.368, 2.591], [9.992, 8.47, 5.004], [3.24, 13.958, 4.758], [3.153, 0.841, 10.793], [13.839, 2.388, 1.94], [1.162, 11.372, 3.621], [12.138, 5.203, 3.225], [7.937, 11.335, 1.669], [6.543, 1.534, 12.215]], "Si": [[13.841, 7.393, 11.225], [7.354, 10.63, 13.726], [4.378, 5.321, 3.711], [13.075, 14.153, 7.62], [1.97, 1.471, 12.613], [12.859, 11.756, 12.162], [4.991, 12.597, 4.132], [8.472, 0.593, 11.283], [0.016, 9.476, 4.342], [3.167, 13.98, 7.032], [6.491, 12.966, 1.031], [8.287, 2.513, 4.658], [9.001, 7.074, 6.416], [5.629, 9.077, 8.884], [12.994, 3.21, 3.943], [8.729, 8.217, 13.281], [8.421, 0.641, 3.269], [10.932, 6.316, 13.675], [0.941, 12.352, 12.22], [12.848, 4.337, 1.23], [11.716, 13.542, 11.054], [11.558, 1.42, 4.535], [13.251, 9.513, 6.509], [2.924, 9.817, 3.682], [13.499, 0.9, 10.636]]}}, "run_times": ["melt and quench on a learned NEP in LAMMPS, and an anneal on PET-MAD-S 1.6, 6 runs (100 atoms): 1,028 to 1,376 s each on 4 vCPUs (AMD EPYC).", "r²SCAN+rVV10 relaxation in VASP, 6 runs (100 atoms): 371 to 1,507 s each on 16 vCPUs (AMD EPYC).", "r²SCAN response to a field in VASP, 4 runs (100 atoms): 1,660 to 2,665 s each on 16 vCPUs (AMD EPYC).", "r²SCAN+rVV10 force constants in VASP, 4 runs (100 atoms): 418 to 1,001 s each on 16 vCPUs (AMD EPYC, Intel Xeon).", "r²SCAN+rVV10 elastic constants in VASP, 6 runs (100 atoms): 742 to 3,528 s each on 16 vCPUs (AMD EPYC, Intel Xeon).", "HSE06 levels in VASP, 4 runs (100 atoms): 114 to 172 s each on 16 vCPUs (AMD EPYC, Intel Xeon).", "r²SCAN optical spectrum in VASP, 4 runs (100 atoms): 503 to 1,012 s each on 16 vCPUs (AMD EPYC)."]}